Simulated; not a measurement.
{"material": "amorphous HfO₂", "defect": "Cr in place of Hf", "method": "These results are calculated by density functional theory, in the hybrid HSE06 unless a key names another functional. The film is modelled by 6 periodic cells, with no surface, which were chosen from 12 for a low energy and a wide gap. First the learned potential PET-MAD-S 1.6 quenched them from the melt at about 70 K/ps, with springs to keep hot anions from pairing. r²SCAN then aged each by keeping whichever of over 100 local disturbances lowered it, and r²SCAN+rVV10 relaxed it to zero stress. Plain r²SCAN then relaxed its atoms once more. Each site is a random Hf atom of a cell. The film only relaxes about the defect, and isn't melted or annealed with it, so an impurity that was there during growth may be bonded otherwise. Our plane-wave PAW DFT code relaxed each charge at fixed volume and spin, first in r²SCAN (500 eV) from distorted starts and from the neighbouring charges' structures, and then in HSE06 (450 eV) from the best of those, at Γ. Spin–orbit coupling and zero-point motion are left out. Charged cells have Kumagai and Oba's correction, and vertical levels that of Gake et al., both in our own code, with the film's dielectric constants from perturbation theory in r²SCAN, at Γ in one to three of its cells.", "known_error": "In our tests, mostly on vacancies, H and main-group guests in oxides and nitrides, a site's thermodynamic level in HSE06 moved by 0.05 eV in VASP at the same structures (root mean square), by 0.2 in a cell four times as large, and by 0.2 with 60% more starts, which moved a mean of six sites by 0.1. Most hardly moved, and a few by 1 eV or more. Those starts moved HSE06's vertical levels by 0.4 eV, and formation energies in both HSE06 and r²SCAN by 0.2, apart from two sites in Si₃N₄. Where we compared them, HSE06's gaps of such cells lay from about 1.5 eV under measured ones (SiO₂ and AlN) to about 1 over (Nb₂O₅), so whether a level near an edge is in a real film's gap isn't settled.", "check_against_measurements": "In HSE06, eleven vertical levels in amorphous oxides were 0.9 eV from measured absorption, photoemission and detrapping energies (root mean square), which misses our bar of 0.6, though an absorption also has the attraction that these leave out. The error in a change was 1.2 eV, against 2.1 for predicting none. HSE06's thermodynamic levels in two silicate glasses failed against redox potentials in melts: under 80% of pairs were in order, and changes were worse than predicting none. A melt compensates each charge and these cells don't, and the errors follow the defect's charge, by about 1 eV for each unit.", "definitions": "A level is the Fermi level at which two relaxed charges are equal in energy, whatever barrier lies between them. A vertical level keeps the atoms of its first charge, and has no attraction between electron and hole. Each method's edges are its own highest filled and lowest empty levels of the same cell with nothing added. They can be tail states, and they and the film's own traps can lie on the miscoordinated atoms that a fast quench leaves. U is the level at which a charge gains an electron less that at which it loses one. It is given only at sites where every carrier is on or beside the defect, and the spin on the Cr changes in both steps with no bond between anions made or broken, so its mean needn't be the difference of the mean levels. A carrier counts as spread if under about half of it lies in a sphere of 15 atoms' volume. So small a cell can't hold a shallow, hydrogen-like state. A state with no unpaired electron is spin-restricted. Each method has its own state of each charge, which is the lowest that it found, except that one with a spread carrier has to be 0.7 eV lower to count, and one with a carrier trapped elsewhere 0.5 eV. Charges that weren't tried can be lower, as the film itself can trap further carriers. A bond is any contact within 0.45 Å of the covalent radii's sum that no third atom bridges at over 80°. Formation energies have the Fermi level at the method's own valence edge, and exchange atoms with bcc Cr and hcp Hf. They leave out what the glass itself gained, where undoing the defect shows a gain. If the Cr held all the change, its formal valence would be the charge plus 4. An atom's spin or share is that in its Voronoi cell.", "charges_tried": ["+2", "+1", "0", "−1", "−2"], "site": "2 of 6", "place_angstrom": [4.4, 6.13, 4.87], "bonds_of_the_Hf_that_was_there_in_r2scan": "O at 2.04, O at 2.06, O at 2.07, O at 2.08, O at 2.19, O at 2.25, O at 2.69 Å", "the_host_cells_atoms_by_number_of_bonds_in_r2scan": {"Hf": {"6": 9, "7": 20, "8": 6, "9": 1}, "O": {"2": 1, "3": 37, "4": 32, "5": 2}}, "structure_before_relaxing_made_from_the_r2scan_host": {"lattice_angstrom": [[10.716, 0.198, -0.135], [0.195, 10.856, 0.181], [-0.131, 0.181, 10.721]], "positions_angstrom": {"Hf1": [1.67, 3.96, 5.41], "Hf2": [6.84, 9.04, 3.73], "Hf3": [1.4, 0.49, 5.13], "Hf4": [10.37, 1.7, 2.47], "Hf5": [6.75, 5.89, 2.44], "Hf6": [5.94, 1.47, 8.75], "Hf7": [9.3, 11.17, 10.78], "Hf8": [10.06, 5.91, 7.61], "Hf9": [9.34, 3.9, 4.69], "Hf10": [2.89, 4.46, 9.14], "Hf11": [5.9, 4.32, 7.35], "Hf12": [5.94, 4.17, 10.67], "Hf13": [2.96, 1.64, 7.52], "Hf14": [10.06, 9.2, 4.92], "Hf15": [5.26, 6.97, 9.06], "Hf16": [3.14, 9.58, 9.57], "Hf17": [7.66, 6.71, 5.67], "Hf18": [6.6, 9.41, 0.5], "Hf19": [2.44, 4.19, 1.81], "Hf20": [4.82, 9.37, 6.46], "Hf21": [9.97, 4.2, 0.06], "Hf22": [1.61, 8.99, 2.24], "Hf23": [10.19, 6.52, 2.88], "Hf24": [7.77, 9.19, 8.01], "Hf25": [6.88, 1.93, 2.2], "Hf26": [0.23, 10.12, 8.13], "Hf27": [4.11, 7.13, 1.28], "Hf28": [2.0, 7.46, 6.84], "Hf29": [1.72, 1.21, 0.14], "Hf30": [8.98, 7.84, 10.76], "Hf31": [9.47, 2.66, 7.6], "Hf32": [4.57, 2.64, 4.63], "Hf33": [1.31, 6.86, 10.36], "Hf34": [4.22, 10.75, 2.73], "Hf35": [7.54, 0.67, 5.51], "O36": [5.91, 6.32, 6.53], "O37": [1.08, 9.46, 6.24], "O38": [8.3, 10.36, 4.19], "O39": [10.89, 7.74, 1.1], "O40": [1.42, 5.94, 8.25], "O41": [3.9, 3.96, 0.49], "O42": [8.36, 4.91, 6.44], "O43": [4.77, 8.72, 10.52], "O44": [1.63, 2.27, 1.87], "O45": [2.92, 12.92, 5.52], "O46": [9.86, 4.17, 8.78], "O47": [5.77, 6.01, 0.48], "O48": [3.08, 4.05, 3.8], "O49": [10.38, 2.18, 0.23], "O50": [2.34, 2.45, 9.4], "O51": [8.77, 2.79, 3.06], "O52": [10.02, 6.48, 9.68], "O53": [5.26, 10.09, 4.49], "O54": [4.22, 5.5, 7.98], "O55": [8.57, 6.46, 1.55], "O56": [6.48, 1.84, 4.32], "O57": [3.57, 8.38, 7.98], "O58": [6.67, 10.97, 7.29], "O59": [7.33, 10.84, 9.79], "O60": [0.13, 5.08, 4.43], "O61": [7.0, 8.8, 5.87], "O62": [0.42, 2.4, 4.34], "O63": [8.83, 2.14, 5.75], "O64": [1.35, 4.74, 10.56], "O65": [10.68, 10.97, 4.02], "O66": [6.36, 8.0, 1.96], "O67": [7.37, 2.75, 7.96], "O68": [8.59, 9.35, 1.06], "O69": [3.64, 8.67, 2.54], "O70": [2.53, 3.62, 7.25], "O71": [4.54, 1.8, 2.78], "O72": [8.55, 0.98, 1.52], "O73": [10.65, 4.05, 6.44], "O74": [2.51, 5.83, 5.66], "O75": [3.22, 0.0, 0.67], "O76": [6.55, 5.36, 8.98], "O77": [4.63, 5.95, 2.85], "O78": [8.79, 7.82, 4.11], "O79": [1.26, 8.44, 8.75], "O80": [4.18, 0.38, 8.78], "O81": [0.54, 10.55, 1.32], "O82": [3.32, 10.74, 6.54], "O83": [2.19, -0.24, 3.37], "O84": [8.21, 5.38, 3.88], "O85": [5.37, 4.34, 5.25], "O86": [2.31, 6.24, 1.68], "O87": [6.34, 3.89, 2.11], "O88": [6.27, 7.04, 4.18], "O89": [4.9, 2.24, 6.76], "O90": [5.87, 8.63, 8.04], "O91": [10.81, 4.87, 1.8], "O92": [6.27, 1.91, 0.17], "O93": [0.72, 1.14, 7.0], "O94": [8.09, 4.01, 0.23], "O95": [6.27, 10.57, 2.16], "O96": [10.72, 7.36, 6.23], "O97": [2.37, 8.43, 0.4], "O98": [3.75, 7.97, 5.53], "O99": [9.25, 10.14, 6.7], "O100": [8.51, 7.34, 7.49], "O101": [0.61, 8.02, 3.7], "O102": [9.55, 9.42, 9.36], "O103": [4.92, 3.32, 8.99], "O104": [7.22, 8.08, 9.89], "O105": [3.35, 6.57, 10.04], "O106": [1.63, 10.9, 9.43], "O107": [9.58, 1.03, 8.72], "Cr108": [4.4, 6.13, 4.87]}}, "gap_in_hse06_ev": 5.43, "gap_in_r2scan_ev": 4.33, "levels": [{"charges": "+2/+1", "above_valence_edge_in_hse06_ev": 1.03, "below_conduction_edge_in_hse06_ev": 4.4, "above_valence_edge_in_r2scan_ev": 0.31}, {"charges": "+1/0", "above_valence_edge_in_hse06_ev": 1.05, "below_conduction_edge_in_hse06_ev": 4.38, "above_valence_edge_in_r2scan_ev": 0.75}, {"charges": "0/−1", "above_valence_edge_in_hse06_ev": 2.09, "below_conduction_edge_in_hse06_ev": 3.34, "above_valence_edge_in_r2scan_ev": 1.59}, {"charges": "−1/−2", "above_valence_edge_in_hse06_ev": 3.86, "below_conduction_edge_in_hse06_ev": 1.58, "above_valence_edge_in_r2scan_ev": 3.4}], "vertical_levels": [{"from_charge": "+2", "to_charge": "+1", "above_valence_edge_in_hse06_ev": 2.73, "below_conduction_edge_in_hse06_ev": 2.7}, {"from_charge": "+1", "to_charge": "0", "above_valence_edge_in_hse06_ev": 2.44, "below_conduction_edge_in_hse06_ev": 2.99}, {"from_charge": "0", "to_charge": "+1", "above_valence_edge_in_hse06_ev": -0.11, "below_conduction_edge_in_hse06_ev": 5.54, "notes_on_hse06": ["Here it lies within the valence band."]}, {"from_charge": "0", "to_charge": "−1", "above_valence_edge_in_hse06_ev": 3.22, "below_conduction_edge_in_hse06_ev": 2.21}, {"from_charge": "−1", "to_charge": "0", "above_valence_edge_in_hse06_ev": 0.53, "below_conduction_edge_in_hse06_ev": 4.9}, {"from_charge": "−1", "to_charge": "−2", "above_valence_edge_in_hse06_ev": 5.31, "below_conduction_edge_in_hse06_ev": 0.13}, {"from_charge": "−2", "to_charge": "−1", "above_valence_edge_in_hse06_ev": 2.53, "below_conduction_edge_in_hse06_ev": 2.91}], "u_by_charge_in_hse06_ev": {"0": 1.04, "−1": 1.77}, "states_in_hse06": [{"charge": "+2", "unpaired_electrons": 2, "lowest_of_the_charges_tried_at_fermi_levels": "below 1.03 eV", "formation_energy_in_r2scan_ev": 4.44, "correction_included_in_hse06_ev": -0.09, "bonds_of_the_added_Cr": "O at 1.80, O at 1.87, O at 1.87, O at 1.90, O at 1.97, O at 1.97 Å", "new_bonds_between_anions": ["O77–O88 at 1.43 Å"], "atoms_with_most_spin": [{"atom": "Cr108", "spin": 1.95}], "other_minima": [{"uncorrected_energy_over_this_in_hse06_ev": 0.61, "unpaired_electrons": 0}], "unpaired_electrons_tried_in_either_method": [0, 2], "starts": {"HSE06": 2, "r²SCAN": 14}, "largest_force_ev_per_angstrom": 0.018, "relaxed_positions_of_atoms_that_moved_over_0.15_angstrom": {"Hf5": [7.15, 5.69, 2.04], "Hf6": [5.99, 1.35, 8.57], "Hf7": [8.79, 11.63, 10.78], "Hf10": [2.75, 4.44, 9.23], "Hf11": [5.14, 4.28, 7.3], "Hf12": [5.83, 3.99, 10.65], "Hf15": [5.27, 6.89, 9.22], "Hf17": [7.62, 6.6, 5.57], "Hf18": [6.64, 9.25, 0.53], "Hf19": [2.3, 4.06, 1.77], "Hf21": [9.88, 4.4, 0.08], "Hf22": [1.61, 9.2, 2.19], "Hf23": [10.45, 6.66, 2.88], "Hf25": [6.94, 1.92, 2.47], "Hf29": [1.29, 1.12, -0.06], "Hf30": [9.14, 8.06, 10.73], "Hf31": [9.82, 2.57, 7.6], "Hf35": [7.65, 0.88, 5.78], "O36": [5.83, 6.09, 6.4], "O38": [8.19, 10.41, 4.41], "O39": [11.04, 7.81, 1.1], "O42": [8.63, 5.0, 6.32], "O44": [1.51, 2.18, 1.66], "O46": [9.69, 4.15, 8.8], "O47": [5.65, 5.91, 0.57], "O48": [2.97, 3.8, 3.64], "O49": [10.03, 2.37, 0.37], "O50": [1.95, 2.54, 9.25], "O54": [3.99, 5.74, 8.03], "O55": [8.88, 6.64, 1.62], "O56": [6.56, 1.96, 4.47], "O57": [3.52, 8.55, 7.97], "O58": [6.53, 10.72, 7.16], "O59": [7.18, 10.64, 9.67], "O61": [6.82, 8.56, 5.74], "O63": [9.08, 2.26, 5.72], "O66": [6.58, 7.88, 2.03], "O67": [7.79, 1.91, 7.78], "O68": [8.62, 9.54, 0.92], "O70": [2.97, 3.66, 7.25], "O71": [4.7, 1.76, 2.75], "O72": [8.54, 0.89, 1.81], "O73": [10.89, 4.07, 6.53], "O74": [2.67, 5.83, 5.61], "O75": [2.93, -0.02, 0.65], "O76": [6.26, 5.12, 8.93], "O77": [5.09, 6.21, 3.32], "O79": [1.27, 8.41, 8.9], "O81": [0.4, 10.64, 1.32], "O84": [7.99, 5.33, 3.88], "O85": [4.9, 4.35, 5.24], "O86": [2.48, 6.12, 1.9], "O87": [6.28, 3.74, 2.02], "O88": [5.81, 7.11, 4.16], "O89": [5.04, 2.16, 6.74], "O90": [5.87, 8.38, 8.02], "O92": [6.94, 1.91, -0.14], "O94": [7.95, 4.6, 0.44], "O97": [2.46, 8.36, 0.5], "O101": [0.65, 8.2, 3.69], "O102": [9.48, 9.36, 9.17], "O103": [4.83, 3.06, 9.04], "O104": [7.29, 7.91, 9.96], "O106": [1.87, 10.93, 9.15], "O107": [10.06, 1.07, 9.09], "Cr108": [4.44, 6.26, 5.17]}}, {"charge": "+1", "unpaired_electrons": 1, "carriers": "on or beside the defect", "lowest_of_the_charges_tried_at_fermi_levels": "above 1.03 eV and below 1.05 eV", "formation_energy_in_r2scan_ev": 4.74, "correction_included_in_hse06_ev": -0.11, "bonds_of_the_added_Cr": "O at 1.60, O at 1.77, O at 1.89, O at 1.91, O at 2.02, O at 2.03 Å", "atoms_with_most_spin": [{"atom": "Cr108", "spin": 1.21}, {"atom": "O77", "spin": -0.21, "from_the_added_atom_angstrom": 1.6, "bonds": "Cr at 1.60, Hf at 2.18 Å"}], "other_minima": [{"uncorrected_energy_over_this_in_hse06_ev": 1.38, "unpaired_electrons": 1}], "unpaired_electrons_tried_in_either_method": [1, 3], "starts": {"HSE06": 2, "r²SCAN": 15}, "largest_force_ev_per_angstrom": 0.036, "relaxed_positions_of_atoms_that_moved_over_0.15_angstrom": {"Hf1": [1.85, 4.03, 5.38], "Hf5": [7.07, 5.84, 2.22], "Hf6": [5.95, 1.42, 8.58], "Hf7": [8.77, 11.64, 10.74], "Hf9": [9.56, 3.94, 4.67], "Hf10": [2.8, 4.41, 9.3], "Hf11": [5.13, 4.37, 7.29], "Hf14": [9.98, 9.39, 4.92], "Hf15": [5.3, 6.93, 9.28], "Hf19": [2.26, 4.08, 1.79], "Hf21": [9.83, 4.39, 0.06], "Hf22": [1.52, 9.18, 2.22], "Hf24": [7.7, 9.07, 7.94], "Hf25": [6.94, 1.93, 2.48], "Hf27": [4.04, 7.18, 1.41], "Hf28": [2.29, 7.16, 7.06], "Hf29": [1.29, 1.11, -0.07], "Hf30": [9.12, 8.08, 10.7], "Hf31": [9.83, 2.56, 7.59], "Hf35": [7.61, 0.9, 5.8], "O36": [5.91, 6.08, 6.4], "O37": [0.93, 9.6, 6.25], "O38": [8.14, 10.45, 4.39], "O40": [1.46, 5.81, 8.42], "O42": [8.7, 4.98, 6.29], "O44": [1.48, 2.2, 1.64], "O46": [9.68, 4.15, 8.78], "O47": [5.64, 5.95, 0.65], "O48": [2.99, 3.77, 3.64], "O49": [10.0, 2.37, 0.33], "O50": [1.97, 2.54, 9.25], "O54": [3.97, 5.85, 8.02], "O55": [8.7, 6.81, 1.62], "O56": [6.54, 1.96, 4.47], "O57": [3.46, 8.63, 7.9], "O58": [6.47, 10.76, 7.16], "O59": [7.13, 10.69, 9.67], "O60": [0.36, 5.14, 4.43], "O61": [6.88, 8.6, 5.85], "O63": [9.09, 2.24, 5.73], "O67": [7.78, 1.93, 7.81], "O68": [8.59, 9.56, 0.9], "O70": [3.01, 3.69, 7.28], "O71": [4.68, 1.75, 2.76], "O72": [8.53, 0.91, 1.77], "O73": [10.95, 4.05, 6.53], "O74": [2.86, 5.78, 5.6], "O75": [2.96, 0.01, 0.61], "O76": [6.24, 5.17, 8.97], "O77": [4.23, 6.18, 3.34], "O79": [1.27, 8.39, 8.94], "O81": [0.39, 10.65, 1.3], "O83": [2.17, -0.08, 3.32], "O84": [8.48, 5.43, 3.75], "O85": [4.99, 4.38, 5.17], "O88": [6.32, 6.78, 4.08], "O89": [5.08, 2.24, 6.75], "O90": [5.82, 8.41, 8.04], "O92": [6.91, 1.96, -0.1], "O94": [7.94, 4.63, 0.49], "O96": [11.08, 7.23, 6.38], "O98": [4.06, 7.78, 5.58], "O101": [0.56, 8.19, 3.69], "O102": [9.44, 9.39, 9.15], "O103": [4.83, 3.15, 9.07], "O104": [7.25, 7.94, 9.95], "O106": [1.85, 10.93, 9.13], "O107": [10.06, 1.07, 9.07], "Cr108": [4.56, 6.22, 4.91]}}, {"charge": "0", "unpaired_electrons": 2, "carriers": "on or beside the defect", "lowest_of_the_charges_tried_at_fermi_levels": "above 1.05 eV and below 2.09 eV", "formation_energy_in_r2scan_ev": 5.49, "bonds_of_the_added_Cr": "O at 1.79, O at 1.85, O at 1.95, O at 1.96, O at 1.98, O at 2.00 Å", "atoms_with_most_spin": [{"atom": "Cr108", "spin": 1.97}], "other_minima": [{"uncorrected_energy_over_this_in_hse06_ev": 0.38, "unpaired_electrons": 2}], "unpaired_electrons_tried_in_either_method": [0, 2], "starts": {"HSE06": 2, "r²SCAN": 13}, "largest_force_ev_per_angstrom": 0.021, "relaxed_positions_of_atoms_that_moved_over_0.15_angstrom": {"Hf1": [1.85, 4.05, 5.35], "Hf7": [9.14, 11.23, 10.78], "Hf9": [9.52, 3.94, 4.67], "Hf10": [2.83, 4.43, 9.29], "Hf11": [5.12, 4.38, 7.24], "Hf14": [10.0, 9.4, 4.92], "Hf15": [5.27, 6.97, 9.27], "Hf19": [2.3, 4.1, 1.8], "Hf27": [4.07, 7.12, 1.46], "Hf28": [2.34, 7.13, 7.02], "Hf29": [1.42, 1.14, -0.06], "Hf31": [9.82, 2.53, 7.56], "Hf35": [7.55, 0.94, 5.8], "O36": [5.91, 6.11, 6.39], "O37": [0.94, 9.61, 6.23], "O38": [8.2, 10.47, 4.44], "O40": [1.48, 5.8, 8.42], "O42": [8.7, 5.0, 6.34], "O44": [1.55, 2.18, 1.67], "O48": [2.98, 3.78, 3.65], "O49": [10.15, 2.25, 0.3], "O50": [2.06, 2.53, 9.26], "O54": [3.95, 5.87, 7.98], "O57": [3.51, 8.59, 7.94], "O58": [6.51, 10.79, 7.26], "O60": [0.3, 5.13, 4.41], "O63": [9.06, 2.22, 5.7], "O67": [7.74, 2.03, 7.79], "O70": [3.0, 3.71, 7.24], "O72": [8.54, 0.9, 1.66], "O73": [10.93, 4.03, 6.47], "O74": [2.86, 5.79, 5.52], "O75": [3.03, 0.01, 0.61], "O76": [6.21, 5.23, 8.9], "O77": [4.63, 5.97, 3.07], "O79": [1.28, 8.39, 8.93], "O81": [0.44, 10.53, 1.2], "O85": [5.11, 4.36, 5.12], "O89": [5.07, 2.22, 6.74], "O90": [5.86, 8.43, 8.04], "O92": [6.48, 1.95, 0.1], "O94": [8.0, 4.33, 0.18], "O96": [11.11, 7.21, 6.37], "O98": [4.05, 7.84, 5.57], "O99": [9.19, 10.26, 6.83], "O100": [8.64, 7.37, 7.43], "O106": [1.88, 10.93, 9.13], "O107": [10.08, 1.03, 8.98], "Cr108": [4.67, 6.3, 4.89]}}, {"charge": "−1", "unpaired_electrons": 3, "carriers": "on or beside the defect", "lowest_of_the_charges_tried_at_fermi_levels": "above 2.09 eV and below 3.86 eV", "formation_energy_in_r2scan_ev": 7.08, "correction_included_in_hse06_ev": 0.28, "bonds_of_the_added_Cr": "O at 1.96, O at 1.99, O at 2.00, O at 2.01, O at 2.05, O at 2.25 Å", "atoms_with_most_spin": [{"atom": "Cr108", "spin": 2.84}], "unpaired_electrons_tried_in_either_method": [1, 3], "starts": {"HSE06": 1, "r²SCAN": 15}, "largest_force_ev_per_angstrom": 0.034, "relaxed_positions_of_atoms_that_moved_over_0.15_angstrom": {"Hf11": [5.75, 4.36, 7.35], "O36": [5.91, 6.4, 6.71], "O48": [3.0, 3.91, 3.73], "O74": [2.66, 5.8, 5.61], "Cr108": [4.54, 6.27, 4.93]}}, {"charge": "−2", "unpaired_electrons": 4, "carriers": "on or beside the defect", "lowest_of_the_charges_tried_at_fermi_levels": "above 3.86 eV", "formation_energy_in_r2scan_ev": 10.48, "correction_included_in_hse06_ev": 0.75, "bonds_of_the_added_Cr": "O at 2.01, O at 2.03, O at 2.14, O at 2.19, O at 2.22 Å", "atoms_with_most_spin": [{"atom": "Cr108", "spin": 3.69}], "unpaired_electrons_tried_in_either_method": [0, 2, 4], "starts": {"HSE06": 1, "r²SCAN": 13}, "largest_force_ev_per_angstrom": 0.035, "relaxed_positions_of_atoms_that_moved_over_0.15_angstrom": {"O36": [6.03, 6.45, 6.9], "O58": [6.79, 11.06, 7.32], "O77": [4.64, 5.86, 2.72], "O90": [5.83, 8.82, 8.11], "O98": [3.57, 8.05, 5.49], "Cr108": [4.29, 6.28, 4.87]}}]}